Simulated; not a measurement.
{"formula": "Sc3NiRu2Ga3", "space_group": "P-62m", "property": "orbital make-up of the electronic states", "method": {"name": "r²SCAN, with Löwdin's projections of the states", "program": "our DFT code", "known_error": "In our tests on 61 crystals, our DFT code and VASP agreed within 0.05 eV on a centre and 1 point on a share nine times in ten, but another choice of orbitals often changes a share by 10 to 60% of itself, and typically moves a centre by 0.1 eV, or by 0.3 for an early metal's d and 0.7 for a metal's p."}, "notes": ["Our DFT code projects the states on free atoms' orbitals, made orthogonal by Löwdin's method, and our own script averages over energy, so counts and shares are approximate.", "A shell's centre is the mean energy of the middle 80% of its filled states, over all its element's atoms, and its marks are the means around their 10% and 90% points. Its count includes its share of the bonds, so a formally empty shell has one too.", "Energies are from the Fermi level, and states are counted down to −12 eV, or −17 for Sc 3d, Ga 4s and Ga 4p. A shell may have gaps between its marks, so its centre is a mean and needn't be a level. Weight in a distant band can pull a mark far out, and the centre too.", "Densities of states are of both spins, and are converged to about 5%, except beside narrow peaks and in dips. Those at the Fermi level are averaged over about 0.1 eV, so beside a steep edge they take in its tail.", "The rest of the states lies in shells that aren't named, such as most elements' outer s, or in no orbital, as between the atoms. Most metals' empty p shells aren't projected on, so their neighbours' counts and shares take in part of that weight.", "The d shell of Sc is wide enough to take in part of the neighbours' states, so its weight in the filled states and at the Fermi level can be too high."], "values": {"filled_shells": {"Sc 3d": {"electrons_per_atom": 1.8, "centre_eV": -2.08, "lower_mark_eV": -5.0, "upper_mark_eV": -0.3}, "Ni 3d": {"electrons_per_atom": 8.9, "centre_eV": -1.99, "lower_mark_eV": -3.2, "upper_mark_eV": -1.2}, "Ru 4d": {"electrons_per_atom": 7.6, "centre_eV": -2.06, "lower_mark_eV": -3.5, "upper_mark_eV": -0.9}, "Ga 4s": {"electrons_per_atom": 1.2, "centre_eV": -6.64, "lower_mark_eV": -8.7, "upper_mark_eV": -2.3}, "Ga 4p": {"electrons_per_atom": 2.3, "centre_eV": -2.92, "lower_mark_eV": -6.1, "upper_mark_eV": -0.5}}, "states_at_the_fermi_level_per_eV_per_atom": 0.69, "mean_states_per_eV_per_atom_in_ranges_from_the_fermi_level": {"−1.5 to 0 eV": 0.73, "−0.3 to 0 eV": 0.61, "0 to 0.3 eV": 0.65, "0 to 1.5 eV": 0.48}, "shares_at_the_fermi_level_percent": {"Sc 3d": 33, "Ga 4p": 27, "Ru 4d": 22, "Ni 3d": 8, "Ga 4s": 2, "the rest": 8}, "states_at_the_fermi_level_per_eV_per_atom_of_its_element": {"Sc 3d": 0.67, "Ni 3d": 0.47, "Ru 4d": 0.69, "Ga 4s": 0.043, "Ga 4p": 0.56}}, "structure": {"cell": {"a": 7.034, "c": 3.383}, "sites": [["Sc", "3f", 0.3965, 0, 0], ["Ni", "1a", 0, 0, 0], ["Ru", "2d", "1/3", "2/3", 0.5], ["Ga", "3g", 0.7411, 0, 0.5]], "relaxed_in": "r²SCAN", "starting_structure": "a calculated one from the Open Quantum Materials Database"}, "ground_state": {"method": "r²SCAN", "program": "our DFT code", "energy_above_hull_meV_per_atom": 55, "magnetic_order": "none"}, "notes_on_the_results": {"notes": ["Within 1.5 eV of the Fermi level the density of states, per eV and atom and averaged over about 0.1 eV, is highest (1.15) at the lower end of that range. Within 1.5 eV of the Fermi level it is lowest (0.23) at +1.45 eV."]}, "run_times": {"this_property": ["Our DFT code, r²SCAN single point with density of states (9 atoms, 396 k-points, 2,299-point k-mesh for the density of states): 23 s on 16 vCPUs (AMD EPYC)."]}}